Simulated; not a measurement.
{"formula": "NiCuAl2", "space_group": "Fm-3m", "property": "Bader charges", "method": {"name": "r²SCAN, with Bader's analysis of the density", "program": "our DFT code", "known_error": "In our tests on over 100 crystals, our DFT code's and VASP's mean charges of an element differed by 0.01 e in the median, and by about 0.3 e at most, in perchlorates, where our DFT code's match a calculation with all the electrons."}, "notes": ["A Bader charge is not an oxidation state: in a salt it's usually smaller, and in an alloy it also counts how the atoms share the space.", "Our own script averages the atoms' charges, and gives any maximum of the density on a bond between two like atoms of a non-metal or metalloid to those atoms.", "Electrons between the atoms, as in an electride, count as an atom's unless the density has a maximum there."], "structure": {"cell": {"a": 5.809}, "sites": [["Ni", "4a", 0, 0, 0], ["Cu", "4b", 0.5, 0.5, 0.5], ["Al", "8c", 0.25, 0.25, 0.25]], "relaxed_in": "r²SCAN", "starting_structure": "a calculated one from the Alexandria database"}, "values": {"mean_charges_e": {"Ni": -2.02, "Cu": -1.4, "Al": 1.71}, "mean_basin_volumes_Å3": {"Ni": 18.9, "Cu": 16.8, "Al": 6.7}}, "ground_state": {"method": "r²SCAN", "program": "our DFT code", "energy_above_hull_meV_per_atom": 24, "magnetic_order": "none"}, "run_times": {"this_property": ["Our DFT code, r²SCAN single point with Bader charges (4 atoms, 16×16×16 k-mesh): 23 s on 4 vCPUs (Intel Xeon)."]}}